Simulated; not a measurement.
{"formula": "BaCuO2Cl", "space_group": "Cmcm", "property": "spin–orbit splittings at the band edges", "method": {"name": "r²SCAN with spin–orbit coupling", "program": "dft", "known_error": "In our tests on 11 semiconductors with no atom heavier than tellurium, r²SCAN's split-off energies were typically 5% under the measured ones (in Carrier and Wei, arXiv:cond-mat/0403409), while its gaps are usually too narrow, and its spin splittings have had only one test against measurement (Sakano et al., arXiv:1205.3005)."}, "notes": ["The bands, and so the gap, were made self-consistent with spin–orbit coupling, with no atom moved.", "The crystal has an inversion, which with time reversal keeps every level twofold, so no band's spins are split.", "Coordinates of k are in the reciprocal axes of the conventional cell.", "The remaining notes are on the crystal's structure and ground state.", "In our tests on oxides and fluorides of Cu or Ag that is beyond divalent, the gap in r²SCAN was typically 45 to 65% narrower than HSE06's, which may itself be too wide."], "structure": {"cell": {"a": 5.696, "b": 13.512, "c": 5.343}, "sites": [["Ba", "4c", 0, 0.1297, 0.25], ["Cu", "4c", 0, 0.4949, 0.25], ["O", "8e", 0.2842, 0, 0], ["Cl", "4c", 0, 0.743, 0.25]], "relaxed_in": "r²SCAN", "starting_structure": "a guess, made by putting other elements into another crystal's structure, and relaxing or resizing it with learned potentials"}, "values": {"r²SCAN_gap_without_the_coupling_eV": 1.23, "r²SCAN_gap_with_the_coupling_eV": 1.23, "valence_top_at": "Γ", "conduction_bottom_at": "near k = (0.49, 0.31, 0.43)", "valence_spin_splitting_meV": 0, "valence_spin_splitting_coefficient_α_eV_Å": 0, "conduction_spin_splitting_meV": 0, "conduction_spin_splitting_coefficient_α_eV_Å": 0}, "ground_state": {"method": "r²SCAN", "program": "dft", "energy_above_hull_meV_per_atom": 0, "magnetic_order": "none"}, "notes_on_the_results": {"notes": ["Without the coupling, neither edge is a threefold level that lies clear of the other bands, so no split-off energy is given."]}, "run_times": {"this_property": ["r²SCAN+SOC single point with band energies (10 atoms, 48 k-points, with a search for the band edges over many further k-points): 20 s on 16 vCPUs (Intel Xeon)."]}}